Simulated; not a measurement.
{"title": "The residual resistivity of Sc2Al (space group P6_3/mmc) with a long-range order of 0.01", "composition, at.%": {"Sc": 66.7, "Al": 33.3}, "the perfect crystal": "Sc2Al (space group P6_3/mmc), P6_3/mmc (194)", "series": ["The residual resistivity of Sc2Al (space group P6_3/mmc) as it loses its order", "The residual resistivity of aluminides with a long-range order of about 0"], "method": "The Kubo–Greenwood formula, summed by our own script on the levels and velocities of plane-wave PAW DFT in VASP 6.6.1, in r²SCAN, PBEsol and LDA, all on structures that PBEsol relaxed at 400 eV on 2×2×2 k-points. Each method has one self-consistent run on each cell, on 8 other inequivalent k-points, at 400 eV, with a Gaussian smearing of 0.1 eV and the PBE PAW datasets Al and Sc_sv. The runs have no spin, and no moments were tried. The perfect crystal was run without spin, though r²SCAN gives it moments in some of our other runs. A periodic cell conducts perfectly by itself, so each one's conductivity, as a mean over directions, was summed with an added scattering rate η of 0.1 to 0.5 eV (a Lorentzian's half width), and fitted to 1/(ρ + aη) + cη. The result is the cells' mean ρ, and the extrapolation is our own. The atoms are at rest, so it leaves out phonons, as well as grain boundaries, surfaces, spin–orbit coupling and localisation beyond the cell.", "structures found by": "Three supercells of different shapes each had 136 Sc and 68 Al sites. In each, 45 random atoms of each element swapped places. The long-range order is 1 less the shares of each element's sites that hold the other, so that 0 is random. Each cell was shaken and relaxed on the learned potential PET-MAD, and PBEsol then relaxed its atoms and its cell. The disorder is frozen in, and wasn't annealed. We didn't calculate whether the crystal would hold so much, or would hold it in this form, so a real film may instead have other defects, clusters or a second phase.", "our tests": "We compared about 680 of our results with about 3 defects for each 100 sites, in PBEsol, with the dilute limit by another method and program, which they needn't match exactly. In hosts with ample carriers, about 530 defects with no spin gave a median of 0.99 times that limit, with four fifths between 0.78 and 1.22 times, and all between 0.3 and 2.5. Another 70 weak scatterers, whose limit is under 5 µΩ·cm, gave 0.8 to 2.3 times, and 34 that were run with spin 0.2 to 1.9. In semimetals and other hosts with few carriers, 46 gave 0.1 to 3.3 times. That leaves out the cases that we call unresolved and ten whose guests lay in another place, and no larger amount was compared. The functionals share these errors, so their spread is no bound on them.", "lab check": "This method narrowly passed its lab check on crystals. r²SCAN (or PBEsol, for three with moments) was off by a factor of 1.32 on average, where our limit for passing is 1.35, against the measured residual resistivities of 21 crystals with 2 to 26% of vacancies or solutes. It gave 0.6 to 1.3 times the measured value, but 3.5 times for one nitride whose perfect crystal is unstable. It put in the right order all ten pairs that differ only in amount, and whose measured values differ by over 20%. None had interstitials or exchanged atoms, and none was of NiAl, TiN, Ru, Mo, Rh or Ir.", "doubts": ["These cells have no spin, though r²SCAN gives their host or guest moments in some of our other runs. So r²SCAN's value may not be for its own lowest state.", "Some of these results are doubtful; see the notes after them."], "results": {"r²SCAN": {"the residual resistivity, in µΩ·cm": 203, "the same from each cell alone, µΩ·cm": [205, 200, 204], "the same from η of 0.2 to 0.6 eV, µΩ·cm": 203, "states at the Fermi level, per eV and atom": 1.0, "the perfect crystal's states there": 1.2, "energy over the perfect crystal, eV per atom": 0.175}, "PBEsol": {"the residual resistivity, in µΩ·cm": 193, "the same from each cell alone, µΩ·cm": [194, 190, 194], "the same from η of 0.2 to 0.6 eV, µΩ·cm": 192, "states at the Fermi level, per eV and atom": 1.2, "the perfect crystal's states there": 1.3, "energy over the perfect crystal, eV per atom": 0.159}, "LDA": {"the residual resistivity, in µΩ·cm": 191, "the same from each cell alone, µΩ·cm": [193, 188, 192], "the same from η of 0.2 to 0.6 eV, µΩ·cm": 191, "states at the Fermi level, per eV and atom": 1.2, "the perfect crystal's states there": 1.4, "energy over the perfect crystal, eV per atom": 0.16}}, "the methods' range, as % of their mean": 6, "the relaxed cells, in PBEsol": {"density, g/cm³": 3.08, "the perfect crystal's density, g/cm³": 3.13, "swelling over the perfect crystal with as many sites, % by volume (unsure by 0.5 points or more)": 1.7, "the largest principal strain of any cell against the perfect crystal, at equal volumes, % (unsure by up to 2 points)": 3.3, "rms move of the atoms from their sites, Å": 0.79, "shortest and typical distance from an atom of the first element to the nearest of the second, Å": {"Al–Al": [2.52, 2.71], "Al–Sc": [2.67, 2.85], "Sc–Sc": [2.74, 2.99]}}, "the first cell": {"vectors, Å": [[9.629, 0.142, -11.824], [7.741, 12.83, 6.178], [10.055, -8.354, 12.26]], "atoms, Å": [["Al", 13.28, 2.31, -6.69], ["Al", 5.09, -0.27, -5.21], ["Al", 4.99, 2.32, -3.09], ["Al", 5.41, 0.21, 3.61], ["Al", 5.16, 3.31, 3.28], ["Al", 5.17, 2.55, 0.88], ["Al", 6.64, 2.57, 5.2], ["Al", 12.4, -3.6, 3.41], ["Al", 14.74, -2.72, 5.33], ["Al", 12.25, -3.52, 6.3], ["Al", 14.91, -4.19, 11.11], ["Al", 12.33, 4.66, -8.34], ["Al", 10.21, 0.37, 3.35], ["Al", 9.99, 3.08, 1.9], ["Al", 12.31, 1.89, 4.9], ["Al", 7.56, 7.37, 5.52], ["Al", 10.22, 5.79, 5.38], ["Al", 7.81, 4.51, 6.43], ["Al", 17.22, 4.46, -2.64], ["Al", 17.28, 7.43, -1.78], ["Al", 9.1, 6.58, 7.77], ["Al", 16.06, 6.59, -4.1], ["Al", 19.78, 5.89, -1.64], ["Al", 17.39, -1.78, 1.23], ["Al", 10.57, 6.44, -3.76], ["Al", 16.46, -1.72, 7.24], ["Al", 14.91, 0.44, -5.32], ["Al", 14.91, 0.75, -2.55], ["Al", 14.86, 0.61, 3.11], ["Al", 14.57, 3.15, 4.36], ["Al", 17.45, 0.87, 1.92], ["Al", 16.98, 1.89, 4.39], ["Al", 17.74, 1.98, 8.78], ["Al", 14.85, 0.01, 12.72], ["Al", 18.0, 1.71, 14.32], ["Al", 12.14, 4.38, -5.47], ["Al", 13.49, 6.35, -4.14], ["Al", 20.08, 0.39, 7.27], ["Al", 12.38, 4.37, 0.41], ["Al", 15.01, 5.94, 4.96], ["Al", 14.6, 5.92, 8.33], ["Al", 16.43, 6.33, 10.23], ["Al", 13.01, 4.04, 12.15], ["Al", 9.95, 8.59, 0.75], ["Al", 10.21, 10.76, 3.73], ["Al", 12.72, 10.0, 5.31], ["Al", 10.23, 8.45, 9.55], ["Al", 10.0, 11.02, 8.44], ["Al", 21.12, 3.1, 4.57], ["Al", 22.94, 1.06, 4.23], ["Al", 17.59, 0.53, 6.55], ["Al", 18.17, -0.7, 9.08], ["Al", 22.21, 1.87, 6.6], ["Al", 12.84, 10.32, -0.79], ["Al", 17.34, 6.04, 2.71], ["Al", 17.23, 4.45, 4.8], ["Al", 17.62, 4.12, 15.36], ["Al", 3.49, 1.68, -0.83], ["Al", 14.96, 8.68, -2.55], ["Al", 15.07, 12.0, -0.75], ["Al", 7.18, -1.44, -4.06], ["Al", 15.05, 8.62, 9.51], ["Al", 7.9, 0.19, 4.9], ["Al", 21.16, 3.19, 8.53], ["Al", 14.54, -5.13, 4.11], ["Al", 25.86, 4.95, 6.94], ["Al", 15.04, -5.14, 1.55], ["Al", 20.76, 9.37, 0.25], ["Sc", 1.81, -0.47, -0.09], ["Sc", 9.55, -0.11, -9.01], ["Sc", 10.07, 3.02, -7.25], ["Sc", 2.83, 1.44, 2.4], ["Sc", 19.63, -5.66, 2.13], ["Sc", 8.11, -4.38, 6.05], ["Sc", 17.43, -3.85, -2.67], ["Sc", 17.45, -0.83, -1.55], ["Sc", 10.41, -2.43, 8.21], ["Sc", 7.91, -1.44, 7.26], ["Sc", 19.6, -2.96, -0.52], ["Sc", 4.97, -0.43, -2.41], ["Sc", 7.33, 1.37, -4.31], ["Sc", 13.77, -6.06, 6.68], ["Sc", 7.01, 1.58, -1.1], ["Sc", 5.05, -0.37, 0.76], ["Sc", 7.5, 1.71, 2.35], ["Sc", 12.53, -4.13, 0.33], ["Sc", 12.61, -0.93, 4.44], ["Sc", 14.73, -2.31, 2.38], ["Sc", 11.81, -1.36, 1.56], ["Sc", 12.43, -4.5, 9.52], ["Sc", 12.82, -1.69, 10.96], ["Sc", 14.66, -3.44, 8.22], ["Sc", 13.0, -1.12, 7.79], ["Sc", 12.47, -4.26, 12.82], ["Sc", 22.05, -1.23, 5.77], ["Sc", 5.0, 5.48, 1.61], ["Sc", 22.34, -1.04, 2.42], ["Sc", 14.75, 5.66, -6.72], ["Sc", 9.85, 0.29, -5.75], ["Sc", 9.75, 0.25, -2.6], ["Sc", 9.82, 3.12, -1.02], ["Sc", 12.38, 1.69, -4.08], ["Sc", 9.79, 3.36, -4.2], ["Sc", 12.21, 1.5, -1.0], ["Sc", 9.63, 0.45, 0.5], ["Sc", 9.64, 2.86, 4.81], ["Sc", 12.62, 1.84, 2.02], ["Sc", 10.42, 0.24, 6.4], ["Sc", 10.49, 0.48, 9.46], ["Sc", 20.0, 3.19, -0.54], ["Sc", 12.76, 1.79, 7.78], ["Sc", 10.18, 3.67, 7.89], ["Sc", 13.15, 1.42, 10.92], ["Sc", 7.54, 4.26, 0.44], ["Sc", 7.77, 5.01, 3.49], ["Sc", 10.38, 5.91, 1.76], ["Sc", 7.52, 7.21, 1.2], ["Sc", 17.48, -4.9, 0.36], ["Sc", 17.22, -3.9, 3.28], ["Sc", 16.99, -1.08, 4.14], ["Sc", 19.79, -2.48, 2.81], ["Sc", 19.12, -2.3, 6.04], ["Sc", 16.87, -4.59, 6.16], ["Sc", 7.44, 4.52, -2.97], ["Sc", 16.05, -1.7, 10.77], ["Sc", 9.49, 6.28, -1.11], ["Sc", 14.61, 3.14, -1.03], ["Sc", 7.76, 1.6, 7.75], ["Sc", 14.78, 3.62, -4.17], ["Sc", 17.32, 2.08, -0.85], ["Sc", 15.0, 0.2, 0.35], ["Sc", 15.71, 3.19, 1.76], ["Sc", 14.78, 0.44, 5.89], ["Sc", 15.31, 0.47, 8.94], ["Sc", 15.48, 3.58, 10.28], ["Sc", 15.72, 3.11, 7.11], ["Sc", 17.3, 1.32, 11.52], ["Sc", 5.81, 8.28, 3.31], ["Sc", 24.46, 3.22, 5.03], ["Sc", 15.28, 2.73, 13.78], ["Sc", 7.55, 10.33, 5.01], ["Sc", 12.17, 4.51, -2.41], ["Sc", 12.33, 8.7, -3.25], ["Sc", 14.84, 5.97, -1.45], ["Sc", 12.18, 4.5, 3.53], ["Sc", 12.54, 7.34, 4.43], ["Sc", 14.39, 6.05, 1.81], ["Sc", 12.39, 7.42, -0.35], ["Sc", 12.9, 4.45, 6.34], ["Sc", 12.59, 4.23, 9.46], ["Sc", 12.91, 7.04, 10.74], ["Sc", 11.89, 6.81, 7.76], ["Sc", 22.57, 4.87, 3.06], ["Sc", 14.73, -5.56, -1.32], ["Sc", 15.07, 5.72, 12.79], ["Sc", 22.72, 7.94, 1.86], ["Sc", 25.16, 6.03, 4.03], ["Sc", 9.48, 8.05, 3.52], ["Sc", 12.51, 9.57, 2.11], ["Sc", 20.3, 3.08, 12.96], ["Sc", 10.24, 8.98, 6.27], ["Sc", 12.63, -0.56, -7.05], ["Sc", 12.6, 9.81, 8.5], ["Sc", 5.92, -2.27, 5.16], ["Sc", 19.82, -0.06, 0.65], ["Sc", 19.82, 0.5, 4.17], ["Sc", 21.75, 1.96, 1.9], ["Sc", 18.92, 3.33, 2.62], ["Sc", 20.11, 1.32, 10.36], ["Sc", 19.08, 3.15, 6.54], ["Sc", 17.41, 5.12, 0.08], ["Sc", 17.58, 7.54, 5.14], ["Sc", 20.37, 5.84, 1.29], ["Sc", 18.37, 7.87, 0.73], ["Sc", 19.89, 5.72, 4.74], ["Sc", 18.8, 4.22, 9.81], ["Sc", 11.24, -5.76, 4.87], ["Sc", 20.34, 6.28, 8.32], ["Sc", 17.32, 5.67, 7.42], ["Sc", 21.96, 4.68, 10.62], ["Sc", 17.67, 4.41, 12.49], ["Sc", 10.49, -6.34, 11.03], ["Sc", 12.44, -7.61, 8.97], ["Sc", 10.19, -5.74, 7.92], ["Sc", 14.58, 8.76, -5.54], ["Sc", 17.33, 9.4, -3.93], ["Sc", 14.29, 11.3, -3.58], ["Sc", 17.83, 10.34, -0.98], ["Sc", 15.28, 8.79, 0.26], ["Sc", 15.3, 8.69, 3.51], ["Sc", 7.43, -1.49, -0.95], ["Sc", 9.68, -2.53, -4.04], ["Sc", 10.11, -2.44, -0.87], ["Sc", 14.8, 8.38, 6.65], ["Sc", 9.89, -4.22, 2.11], ["Sc", 7.77, -1.54, 2.35], ["Sc", 9.85, -2.38, 4.78], ["Sc", 22.62, 4.88, 6.71], ["Sc", 16.85, -6.84, 3.39], ["Sc", 12.33, -4.07, -2.82], ["Sc", 12.84, -1.3, -1.37], ["Sc", 14.91, -1.98, -3.57], ["Sc", 12.19, -1.26, -4.27], ["Sc", 15.38, -2.88, -0.6]]}, "notes_on_the_results": {"doubts": ["In the relaxation up to 52% of a cell's atoms on sites moved by over 0.6 Å, so the lattice has partly rebuilt itself, and the name says only how it began.", "A cell changed its shape by 3%, which a film's surroundings might not allow."]}, "run_times": ["relaxations with the learned potential PET-MAD, and not DFT, 4 runs (204 atoms): 35 to 153 s each on 4 vCPUs (AMD EPYC, Intel Xeon).", "PBEsol relaxation, in VASP, 7 runs (204 atoms): 1,064 to 9,681 s each on 32 vCPUs (AMD EPYC, Intel Xeon).", "r²SCAN single point with optical matrix elements, in VASP, 6 runs (204 atoms): 4,223 to 9,525 s each on 32 vCPUs (AMD EPYC).", "PBEsol single point with optical matrix elements, in VASP, 6 runs (204 atoms): 3,078 to 5,701 s each on 32 vCPUs (AMD EPYC).", "LDA single point with optical matrix elements, in VASP, 6 runs (204 atoms): 4,573 to 6,713 s each on 32 vCPUs (AMD EPYC)."]}